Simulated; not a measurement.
{"formula": "SrCe2Se2F4", "space_group": "I4/mmm", "property": "effective masses", "method": {"name": "r²SCAN without spin–orbit coupling or phonons, as the bare bands' conductivity masses, averaged over each edge's carriers at 300 K", "program": "The DFT code and BoltzTraP2 26.3.1"}, "notes": ["A carrier's mass is the harmonic mean over directions.", "The distance to the next band is the least at one k-point, among the states within 0.1 eV of the edge.", "The masses are averaged over magnetic domains.", "The moments are held in their order, which a real crystal may have lost at 300 K. Another order, even of nearly the same energy, can halve or double a heavy mass.", "Values are capped at 50 mₑ. A heavier mass is only rough, and the interpolation's noise can make it far too light.", "Coordinates of k are in the reciprocal axes of the conventional cell.", "The remaining notes are on the crystal's structure and ground state.", "r²SCAN leaves the 4f electron of trivalent Ce at the Fermi level, which can make an insulator a metal. A partly filled 4f shell has several states in r²SCAN, and a calculation can end in one that is up to 0.1 eV per atom above the lowest.", "Beside the open 4f shell of trivalent Ce, Eu or Yb, the gap in r²SCAN usually opens at the 4f levels, and was 4 to 8 times too narrow in our tests on five oxides.", "r²SCAN can choose the wrong magnetic order, or give one to a crystal that really has none."], "caution": "Some of these results are doubtful; see the notes after them.", "values": {"electron_mass_mₑ": 5.6, "electron_masses_by_direction_mₑ": {"in the ab plane": 4.0, "along c": 38}, "electron_density_of_states_mass_mₑ": 3.5, "effective_density_of_conduction_states_at_300_K_per_cm3": 1.7e+20, "conduction_bottom_at": "zone-boundary point k = (0, 0, 1)", "distance_to_the_next_conduction_band_of_its_spin_eV": 0.01, "hole_mass_mₑ": 6.0, "hole_masses_by_direction_mₑ": {"in the ab plane": 4.0, "along c": "over 50"}, "hole_density_of_states_mass_mₑ": 5.7, "effective_density_of_valence_states_at_300_K_per_cm3": 3.4e+20, "valence_top_at": "zone-boundary point k = (0, 0, 1)", "distance_to_the_next_valence_band_of_its_spin_eV": 1.05}, "structure": {"cell": {"a": 4.091, "c": 20.175}, "sites": [["Sr", "2a", 0, 0, 0], ["Ce", "4e", 0, 0, 0.3501], ["Se", "4e", 0, 0, 0.1969], ["F", "8g", 0, 0.5, 0.0706]], "relaxed_in": "r²SCAN", "starting_structure": "a calculated one, made by putting other elements into a structure from the Materials Project or the Crystallography Open Database and relaxing it with the learned potential PET-OMat"}, "ground_state": {"method": "r²SCAN", "program": "dft", "energy_above_hull_meV_per_atom": 12, "magnetic_order": "antiferromagnetic", "kind_of_order_is_decided_in_this_method": false}, "notes_on_the_results": {"notes": ["Holes, whose edge lies at the zone-boundary point k = (0, 0, 1): 3.97 mₑ in the ab plane and 96000 along c, with a harmonic mean of 5.96. Their density-of-states mass, with all bands and valleys, is 5.69 mₑ. At the edge's own wavevector, the next band of its spin lies 1.05 eV lower. Among the states within 0.1 eV of the edge, that vertical distance is no smaller.", "The gap of these bands, 0.75 eV, is well under HSE06's, 2.16, so their edges may be other states than the real ones, or have other shapes.", "The conduction band may be cerium's 4f, which r²SCAN misplaces.", "The remaining notes are on the crystal's structure and ground state.", "The magnetic order is undecided, since the lowest states are too close to rank with confidence.", "The gap depends on the order: in r²SCAN and on the same k-points, another state, with a net moment of 2.0 μB per formula unit, has a gap that is 0.10 eV narrower."], "on_the_method": {"known_error": "We have no test on magnets or on bands as narrow as its electrons' and holes', whose masses depend strongly on the functional, and whose real carriers often hop as small polarons."}}, "run_times": {"this_property": ["r²SCAN single point with band energies, 5 runs (9 atoms, 243 k-points, spin-polarised): from 42 s (bands at 67 k-points) to 2.5 min (bands at 320 k-points) on 16 vCPUs, summing to 7.1 min.", "r²SCAN single point with band energies (9 atoms, 243 k-points, bands at 1 k-point, spin-polarised): 4.9 min on 4 vCPUs (Intel Xeon).", "BoltzTraP2, band interpolation and Boltzmann transport (9 atoms, 10 bands, 184 irreducible k-points): 7 s on 4 vCPUs (AMD EPYC).", "Together these used 2.2 vCPU-hours."]}}